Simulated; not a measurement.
{"formula": "Fe2CrO4", "space_group": "P4_1", "property": "band gap", "method": {"name": "HSE06, without phonons or spin–orbit coupling", "program": "dft", "known_error": "In our tests on 44 magnetic insulators of 3d metals, HSE06 missed the measured gap, mostly an edge of absorption, by 0.7 eV on average, and was usually too wide."}, "notes": ["The least direct gap is taken within one spin.", "The remaining notes are on the crystal's structure and ground state.", "r²SCAN+U can choose the wrong magnetic order, or give one to a crystal that really has none.", "With a U, an order of the d orbitals can distort a crystal far more than it really does."], "values": {"band_gap_eV": 1.75, "gap_type": "between opposite spins", "valence_top_at": "X", "conduction_bottom_at": "Γ", "least_direct_gap_eV": 2.78, "least_direct_gap_at": "Γ", "sizes_of_the_largest_moments_within_atomic_spheres_μB": {"Fe": 3.79, "Cr": 2.4}}, "structure": {"cell": {"a": 5.94, "c": 8.389}, "sites": [["Fe", "4a", 0.0019, 0.242, 0], ["Fe", "4a", 0.2544, 0.2585, 0.3772], ["Cr", "4a", 0.247, 0.4999, 0.7529], ["O", "4a", 0.0079, 0.2697, 0.7482], ["O", "4a", 0.0179, 0.7423, 0.7586], ["O", "4a", 0.2563, 0.5196, 0.5143], ["O", "4a", 0.2673, 0.4894, 0.9889]], "relaxed_in": "r²SCAN+U (U = 2.5 eV on Fe and 1 eV on Cr)", "starting_structure": "a calculated one from the Open Quantum Materials Database"}, "ground_state": {"method": "r²SCAN+U", "program": "dft", "energy_above_hull_meV_per_atom": 4, "band_gap_eV": 1.24, "magnetic_order": "ferrimagnetic"}, "notes_on_the_results": {"notes": ["The valence top is in the minority spin, and the conduction bottom in the other.", "The remaining notes are on the crystal's structure and ground state.", "The crystal's structure is within 0.1 Å of space group P4_122.", "The crystal's relaxation began in space group P4_122 with 28 atoms in the primitive cell, and didn't keep that symmetry."]}, "run_times": {"this_property": ["HSE06 single point with band energies (28 atoms, 32 k-points, bands at 2 k-points, spin-polarised): 5.4 min on 16 vCPUs (Intel Xeon)."]}}